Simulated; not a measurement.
{"formula": "TlAgThSe3", "space_group": "Cmcm", "property": "effective masses", "method": {"name": "r²SCAN+rVV10 without spin–orbit coupling or phonons, as the bare bands' conductivity masses, averaged over each edge's carriers at 300 K", "program": "The DFT code and BoltzTraP2 26.3.1", "known_error": "We have no test on the bands of thorium, whose masses depend strongly on the functional."}, "notes": ["A carrier's mass is the harmonic mean over directions.", "The distance to the next band is the least at one k-point, among the states within 0.1 eV of the edge.", "In reality an actinide's 5f bands are much changed by spin–orbit coupling and by correlation, which are left out, so the figures for any edge that is made of them are only a rough guide.", "Coordinates of k are in the reciprocal axes of the conventional cell.", "The remaining notes are on the crystal's structure and ground state.", "r²SCAN+rVV10 puts Cu's and Ag's filled d levels too high, so such a compound's gap is typically 0.6 to 1.1 eV too narrow, and can close."], "structure": {"cell": {"a": 4.292, "b": 14.073, "c": 11.041}, "sites": [["Tl", "4c", 0, 0.2525, 0.25], ["Ag", "4c", 0, 0.5437, 0.25], ["Th", "4a", 0, 0, 0], ["Se", "4c", 0, 0.9278, 0.25], ["Se", "8f", 0, 0.3631, 0.5455]], "relaxed_in": "r²SCAN+rVV10", "starting_structure": "a calculated one from the Alexandria database"}, "values": {"electron_mass_mₑ": 0.84, "electron_masses_by_direction_mₑ": {"along a": 0.67, "along b": 0.96, "along c": 0.98}, "electron_density_of_states_mass_mₑ": 0.83, "effective_density_of_conduction_states_at_300_K_per_cm3": 1.9e+19, "conduction_bottom_at": "zone-boundary point k = (0, 1, 0)", "distance_to_the_next_conduction_band_eV": 0.19, "hole_mass_mₑ": 1.6, "hole_masses_by_direction_mₑ": {"along a": 0.97, "along b": 1.8, "along c": 3.1}, "hole_density_of_states_mass_mₑ": 2.5, "effective_density_of_valence_states_at_300_K_per_cm3": 9.8e+19, "valence_top_at": "Γ", "distance_to_the_next_valence_band_eV": 0.0}, "ground_state": {"method": "r²SCAN+rVV10", "program": "dft", "energy_above_hull_meV_per_atom": 0, "magnetic_order": "none"}, "run_times": {"this_property": ["r²SCAN+rVV10 single point with band energies, 6 runs (12 atoms, 24 k-points): from 13 s (bands at 85 k-points) to 41 s (bands at 320 k-points) on 16 vCPUs (Intel Xeon), summing to 2.4 min.", "BoltzTraP2, band interpolation and Boltzmann transport (12 atoms, 7 bands, 577 irreducible k-points): 14 s on 4 vCPUs (Intel Xeon).", "Together these used 39 vCPU-minutes."]}}